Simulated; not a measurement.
{"formula": "BiSe2", "space_group": "C2/m", "property": "electronic permittivity and Born charges", "method": {"name": "HSE06 perturbation theory, with the ions held, on the structure from r²SCAN+rVV10", "program": "dft", "known_error": "In our tests of HSE06 on 19 crystals without moments, the electronic permittivity was typically 2% from the measured one, and at worst 35% too low."}, "notes": ["Those differ slightly, which adds to the error of any difference between the runs, and can by itself fail a check.", "The indices and the reflectance, at normal incidence, hold well below the gap and above the vibrations, and the polarisability is by Clausius and Mossotti's relation. A single permittivity is a mean over directions, and the single index and the reflectance follow from the mean electronic permittivity. The principal indices are listed lowest first, and the birefringence is their spread.", "Tensors have x along a and y in the plane of a and b, and a Born tensor is that of the atom at its site's listed position, with a row for each direction of the field. An element's sites are numbered in the structure's order.", "The structure's stability wasn't tested in HSE06.", "The remaining notes are on the crystal's structure and ground state.", "The ground state's two gaps alone don't show whether spin–orbit coupling has inverted the bands.", "Without spin–orbit coupling, the gap in r²SCAN+rVV10 of a compound of Pb, Bi or Po can be far wider than the real one, as it is in PbTe and Bi₂Te₃.", "With spin–orbit coupling a gap in r²SCAN+rVV10 is usually too narrow, unless the bands are inverted, so it needn't be nearer the real one than the gap without."], "caution": "Some of these results are doubtful; see the notes after them.", "structure": {"cell": {"a": 11.213, "b": 4.103, "c": 8.035, "beta": 107.4}, "sites": [["Bi", "4i", 0.1013, 0, 0.3275], ["Se", "4i", 0.351, 0, 0.3911], ["Se", "4i", 0.3903, 0, 0.9299]], "relaxed_in": "r²SCAN+rVV10", "starting_structure": "a calculated one from the Alexandria database"}, "values": {"electronic_permittivity": 11.5, "refractive_index": 3.39, "principal_refractive_indices": [2.963, 3.541, 3.629], "birefringence": 0.666, "reflectance_below_the_gap": 0.296, "electronic_polarisability_Å3_per_formula_unit": 16.4, "electronic_permittivity_tensor": [[9.83, 0, 1.69], [0, 13.2, 0], [1.69, 0, 11.5]], "born_charges_e": [{"site": "Bi", "mean": 4.86, "tensor": [[3.35, 0, 0.39], [0, 6.76, 0], [0.08, 0, 4.47]]}, {"site": "Se1", "mean": -3.01, "tensor": [[-3.1, 0, -0.14], [0, -3.51, 0], [-0.71, 0, -2.41]]}, {"site": "Se2", "mean": -1.85, "tensor": [[-0.25, 0, -0.25], [0, -3.25, 0], [0.63, 0, -2.05]]}]}, "ground_state": {"method": "r²SCAN+rVV10", "program": "dft", "energy_above_hull_meV_per_atom": 37, "magnetic_order": "none"}, "notes_on_the_results": {"notes": ["Light that passes straight through the layers has indices of 3.522 and 3.629, which differ by 0.107.", "Where the gap without exact exchange is narrow or closed, as it is here, HSE06's electronic permittivity can be far off. In our test on PbS, as HSE06 relaxed it, it was 24% too low.", "Spin–orbit coupling more than halves the gap in r²SCAN+rVV10, so these values, which leave it out, may be far off.", "The remaining notes are on the crystal's structure and ground state.", "The crystal's relaxation moved far from the starting structure.", "The crystal's relaxation began in space group P-1 with 6 atoms in the primitive cell, and ended within 0.03 Å of the higher symmetry of space group C2/m.", "Another structure of this formula, one from the Materials Project in space group C2/m too but with its atoms arranged differently, lies 22 meV per atom below the crystal."]}, "run_times": {"this_property": ["HSE06 single point (6 atoms, 60 k-points): 21 s on 16 vCPUs (AMD EPYC).", "HSE06 DFPT permittivity and Born charges with their ground state (6 atoms, 60 k-points): 24 min on 16 vCPUs (AMD EPYC).", "HSE06 DFPT permittivity and Born charges with their ground state (6 atoms, 216 k-points, 240-point k-mesh for the field's response in a reduced basis, 1,120-point k-mesh for the sum of the electric susceptibility, 12-point k-mesh for the exact exchange in that response): 30 min on 32 vCPUs (AMD EPYC).", "r²SCAN DFPT permittivity and Born charges with their ground state (6 atoms, 60 k-points): 65 s on 16 vCPUs (AMD EPYC).", "r²SCAN DFPT permittivity and Born charges with their ground state (6 atoms, 160 k-points, 972-point k-mesh for the density and further k-points of its own for the field's response): 92 s on 16 vCPUs (AMD EPYC).", "Together these used 23 vCPU-hours."]}}